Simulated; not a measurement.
{"formula": "Nb5Ga3", "space_group": "I4/mcm", "property": "surface energy and work function", "of": {"face": "(1 1 0)", "termination": "half a plane of Ga, with 2 Nb at 1.06 Å beneath it as cut"}, "method": {"name": "r²SCAN on a slab", "program": "dft", "known_error": "In our r²SCAN tests, work functions were 0.2 eV too low on average and up to 0.7 (37 faces of 16 crystals), and five elements' mean surface energies within 21% of measurement; compounds' are untested."}, "notes": ["The surface stress is rough: in our test on one face of a metal, it went from 0.8 to 1.9 N/m with the mesh and the thickness.", "The cut leaves half of one plane on each side, and a face that ends in a whole plane can have very different values.", "The cut breaks 32.5 Nb–Ga (2.72 to 2.73 Å) and 21.7 Nb–Nb (3.29 to 3.41 Å) bonds per nm², for the two new faces together.", "The slab is bare and stoichiometric. A learned potential (PET-OMat) chose its cut and starting positions, from which r²SCAN relaxed it. A reconstruction may have been missed, and no other thickness was tried."], "values": {"surface_energy_J_per_m2": 2.4, "work_function_eV": 4.23, "tensile_surface_stress_averaged_over_directions_N_per_m": 3.4, "outer_atoms_move_out_from_slab_middle_A": {"Ga": -0.05}}, "structure": {"cell": {"a": 10.318, "c": 5.053}, "sites": [["Nb", "4b", 0, 0.5, 0.25], ["Nb", "16k", 0.0759, 0.2207, 0], ["Ga", "4a", 0, 0, 0.25], ["Ga", "8h", 0.1652, 0.6652, 0]], "relaxed_in": "r²SCAN", "starting_structure": "a calculated one from the Materials Project", "slab": {"atoms": 64, "thickness_A": 14.6, "surface_cell": {"a": 5.05, "b": 14.59, "gamma": 90.0}}}, "ground_state": {"method": "r²SCAN", "program": "dft", "energy_above_hull_meV_per_atom": 10, "magnetic_order": "none"}, "notes_on_the_results": {"notes": ["Another cut of this face gives 2.37 J/m², as the mean of its two sides."]}, "run_times": {"this_property": ["The learned potential PET-OMat, first guess at the structure, which DFT may not use (16 atoms): 8 s on 4 vCPUs (AMD EPYC).", "The learned potential PET-OMat, screening and relaxations of candidate slabs, 3 runs (at most 112 atoms): from 55 s (1 face) to 4.4 min (12 faces) on 16 vCPUs (AMD EPYC), summing to 6.3 min.", "r²SCAN relaxation in a fixed cell (48 atoms, 25 k-points, cell with vacuum, 7 steps): 78 s on 16 vCPUs (AMD EPYC).", "r²SCAN single point (48 atoms, 49 k-points, cell with vacuum): 87 s on 16 vCPUs (AMD EPYC).", "r²SCAN single point (16 atoms, 735 k-points): 69 s on 4 vCPUs (AMD EPYC).", "r²SCAN relaxation in a fixed cell, 3 runs (cell with vacuum): from 39 s (32 atoms, 32 k-points, 5 steps) to 80 s (64 atoms, 24 k-points, 6 steps) on 16 vCPUs (Intel Xeon), summing to 3.1 min.", "r²SCAN single point, 6 runs: from 38 s (32 atoms, 66 k-points, cell with vacuum) to 91 s (16 atoms, 858 k-points) on 16 vCPUs (Intel Xeon), summing to 6.7 min.", "Together these used 5.1 vCPU-hours.", "These runs were for 4 cuts of its faces together."]}}